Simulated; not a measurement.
{"material": "amorphous La₂Ti₂O₇ on InGaAs₂", "family": "amorphous insulators on silicon, germanium and other cubic channels", "design": {"channel": "InGaAs2", "host": "Ti", "guest": "La", "share": 0.5, "nitrogen": 0}, "what": "one periodic stack of amorphous La₂Ti₂O₇ and InGaAs₂(001), with two interfaces", "formula": "Ga24In24La24Ti24As40O96", "method": "A stack is periodic, with two abrupt interfaces on InGaAs₂(001), and has no native oxide, interlayer, hydrogen or fixed charge. Both of the channel's faces end in Ga and In. The insulator has just enough extra anions to take the electrons of the faces' cut bonds. The channel is an unstrained, ordered cell of eight atoms, and not a random alloy. The insulator was melted and quenched between the faces by the learned potential PET-MAD, with every mass set to 25 u, under restraints that keep the channel whole, its back bonds free of anions, the anions apart and the film unpolarised. Then r²SCAN relaxed it for up to about eight steps at one k-point, with the channel's inner planes held, and lined up the two sides by the potentials at their atoms. The insulator's edges are medians over 6 cells of the glass alone, which PET-MAD quenched and r²SCAN relaxed. They are from PBE0 with 1/ε∞ of exact exchange, in one snapshot of PET-MAD's zero-point and 300 K vibrations. The channel's edges are HSE06's at r²SCAN's lattice, with the valence edge raised as spin–orbit coupling raises r²SCAN's. The code is our DFT code, but for the channel's lattice and spin–orbit shift and the glass's ε∞, which are VASP's.", "check_against_measurements": {"summary": "This method failed its check, against internal photoemission from one group on 12 channels and photoemission from seven groups on silicon. Between channels, a change in the insulator's conduction edge over the channel's valence edge was 0.68 eV off (root mean square), where 0.5 was allowed and predicting no change gives 0.70. A change of insulator was 0.69 eV off for electrons, against 0.64, and 0.87 for holes, against 0.92. Without silica, both were about twice as far off as predicting no change. Against internal photoemission, the conduction edges of insulators other than silica lay 0.5 eV too low on silicon, on average, and 0.5 eV too high on germanium. Barriers for holes were 0.7 eV too high on average, and Al₂O₃'s and HfO₂'s on silicon 0.9 to 2.3 eV too high. Nine of the alloy channels weren't compared, SiGe among them. The channel's gap, which the barrier for electrons subtracts, is unchecked, as are the density, the permittivity and the bonds.", "properties": {}}, "caveats": ["The potential feels no long-range field, and it sets where the ions near the interface end up, and so the interface's dipole. Melting eight pairs again in r²SCAN moved their mean barriers by up to 0.7 eV, and the standard errors leave that out.", "A stack has a gap if r²SCAN gives it over 0.3 eV at its one k-point. The others are averaged in, and the mean is unsound if they are the majority.", "By our own rule, a cell is partly crystallised if its cations' strongest Bragg peak is over half a perfect crystal's. Glassy ones have 0.15 to 0.4 of it, and some lie between.", "The hybrid's gaps of these glasses can miss those of real films by about 2 eV either way. Silica's is 9.9 eV against a measured 8.9 (Afanas'ev and Stesmans, 2000)."], "this_stack": {"electron_barrier_ev": 2.809, "hole_barrier_ev": 1.759, "r2scan_gap_at_one_k_point_ev": 1.545}, "mean_of_all_stacks": {"electron_barrier_ev": 2.13, "hole_barrier_ev": 2.436, "percent_with_a_gap": 100.0}, "partly_crystallised": false, "strongest_bragg_peak_of_the_cations": 0.191, "mean_atom_of_the_channel_faces": {"bonds_to_insulator_anions": 2.125, "bonds_to_insulator_cations": 0.188, "bonds_along_the_face": 0.0, "share_with_under_four_bonds": 0.0}, "largest_force_left_ev_angstrom": 0.122, "quench_ps": 13.8, "structure_from_learned_potential": {"lattice_angstrom": [[11.782, 0.0, 0.0], [0.0, 11.782, 0.0], [0.0, 0.0, 31.829]], "sites_fractional": [["Ga", 0.0102, 0.9834, 0.4556], ["In", 0.2895, 0.2858, 0.4647], ["Ga", 0.9934, 0.4969, 0.4561], ["In", 0.2845, 0.7644, 0.4648], ["Ga", 0.5438, 0.0603, 0.4609], ["In", 0.7829, 0.258, 0.4664], ["Ga", 0.4946, 0.4944, 0.4647], ["In", 0.7717, 0.7952, 0.4702], ["As", 0.126, 0.3768, 0.4166], ["As", 0.3943, 0.1419, 0.4156], ["As", 0.1382, 0.8704, 0.4144], ["As", 0.3953, 0.627, 0.4167], ["As", 0.6258, 0.3744, 0.4212], ["As", 0.9006, 0.1279, 0.4165], ["As", 0.6188, 0.8894, 0.4207], ["As", 0.8828, 0.644, 0.4201], ["Ga", 0.0086, 0.2542, 0.3697], ["In", 0.2595, 0.0103, 0.3694], ["Ga", 0.0049, 0.7527, 0.3703], ["In", 0.2541, 0.5058, 0.3698], ["Ga", 0.5102, 0.2608, 0.3696], ["In", 0.7552, 0.0059, 0.371], ["Ga", 0.5075, 0.7571, 0.371], ["In", 0.7526, 0.5061, 0.3729], ["As", 0.1151, 0.125, 0.3239], ["As", 0.385, 0.375, 0.3239], ["As", 0.1151, 0.625, 0.3239], ["As", 0.385, 0.875, 0.3239], ["As", 0.6151, 0.125, 0.3239], ["As", 0.885, 0.375, 0.3239], ["As", 0.6151, 0.625, 0.3239], ["As", 0.885, 0.875, 0.3239], ["Ga", 0.0, 0.0, 0.2776], ["In", 0.25, 0.25, 0.2776], ["Ga", 0.0, 0.5, 0.2776], ["In", 0.25, 0.75, 0.2776], ["Ga", 0.5, 0.0, 0.2776], ["In", 0.75, 0.25, 0.2776], ["Ga", 0.5, 0.5, 0.2776], ["In", 0.75, 0.75, 0.2776], ["As", 0.1151, 0.375, 0.2313], ["As", 0.385, 0.125, 0.2313], ["As", 0.1151, 0.875, 0.2313], ["As", 0.385, 0.625, 0.2313], ["As", 0.6151, 0.375, 0.2313], ["As", 0.885, 0.125, 0.2313], ["As", 0.6151, 0.875, 0.2313], ["As", 0.885, 0.625, 0.2313], ["Ga", 0.0, 0.25, 0.1851], ["In", 0.25, 0.0, 0.1851], ["Ga", 0.0, 0.75, 0.1851], ["In", 0.25, 0.5, 0.1851], ["Ga", 0.5, 0.25, 0.1851], ["In", 0.75, 0.0, 0.1851], ["Ga", 0.5, 0.75, 0.1851], ["In", 0.75, 0.5, 0.1851], ["As", 0.1151, 0.125, 0.1388], ["As", 0.385, 0.375, 0.1388], ["As", 0.1151, 0.625, 0.1388], ["As", 0.385, 0.875, 0.1388], ["As", 0.6151, 0.125, 0.1388], ["As", 0.885, 0.375, 0.1388], ["As", 0.6151, 0.625, 0.1388], ["As", 0.885, 0.875, 0.1388], ["Ga", 0.0081, 0.9922, 0.0937], ["In", 0.2525, 0.2465, 0.09], ["Ga", 0.998, 0.4943, 0.0912], ["In", 0.2503, 0.7491, 0.0943], ["Ga", 0.4919, 0.008, 0.0948], ["In", 0.7503, 0.2512, 0.0913], ["Ga", 0.501, 0.4942, 0.0927], ["In", 0.7588, 0.7425, 0.0945], ["As", 0.1053, 0.3599, 0.042], ["As", 0.3782, 0.1088, 0.0411], ["As", 0.127, 0.8718, 0.0435], ["As", 0.3744, 0.6128, 0.0486], ["As", 0.615, 0.3756, 0.0414], ["As", 0.8775, 0.1013, 0.0504], ["As", 0.6176, 0.8786, 0.0563], ["As", 0.8795, 0.6174, 0.0439], ["Ga", 0.9844, 0.209, 0.0008], ["In", 0.2831, 0.9349, 0.9861], ["Ga", 0.0106, 0.7358, 0.0026], ["In", 0.2102, 0.5237, 0.0011], ["Ga", 0.5227, 0.2183, 0.0015], ["In", 0.7306, 0.9954, 0.0023], ["Ga", 0.5012, 0.7531, 0.0179], ["In", 0.7198, 0.5256, 0.9936], ["O", 0.166, 0.8833, 0.9312], ["O", 0.6497, 0.8017, 0.7742], ["La", 0.7604, 0.7466, 0.9136], ["O", 0.5863, 0.685, 0.684], ["O", 0.43, 0.8329, 0.9734], ["O", 0.2968, 0.8311, 0.5987], ["La", 0.0391, 0.0449, 0.7424], ["O", 0.8818, 0.3809, 0.7], ["O", 0.0779, 0.0343, 0.506], ["La", 0.8072, 0.4565, 0.8742], ["O", 0.792, 0.5613, 0.9377], ["O", 0.8178, 0.3611, 0.8014], ["Ti", 0.9659, 0.4179, 0.5372], ["O", 0.1217, 0.4104, 0.6736], ["O", 0.8407, 0.7427, 0.7062], ["O", 0.4301, 0.6094, 0.7923], ["O", 0.4877, 0.4637, 0.5984], ["Ti", 0.9874, 0.7872, 0.6952], ["O", 0.0108, 0.7835, 0.8342], ["O", 0.7413, 0.131, 0.598], ["O", 0.763, 0.2605, 0.5357], ["Ti", 0.8169, 0.431, 0.7498], ["O", 0.996, 0.5524, 0.8609], ["O", 0.7861, 0.7106, 0.6057], ["O", 0.4852, 0.3606, 0.6902], ["La", 0.3088, 0.4348, 0.5664], ["O", 0.5544, 0.2642, 0.5694], ["La", 0.7205, 0.9043, 0.7155], ["O", 0.9157, 0.8908, 0.4889], ["Ti", 0.5093, 0.335, 0.6313], ["O", 0.4413, 0.9528, 0.8571], ["O", 0.8803, 0.935, 0.7827], ["O", 0.4527, 0.2624, 0.9509], ["O", 0.6255, 0.1234, 0.9753], ["O", 0.3392, 0.1405, 0.8224], ["Ti", 0.7039, 0.824, 0.5857], ["Ti", 0.3479, 0.4892, 0.9097], ["O", 0.8158, 0.9151, 0.5636], ["La", 0.7432, 0.5861, 0.6643], ["Ti", 0.4836, 0.6764, 0.9345], ["O", 0.7934, 0.0684, 0.8502], ["O", 0.5504, 0.7707, 0.8973], ["Ti", 0.5675, 0.0355, 0.6313], ["O", 0.3478, 0.6523, 0.6922], ["O", 0.1047, 0.6413, 0.972], ["O", 0.9956, 0.1488, 0.8051], ["O", 0.4209, 0.0043, 0.6265], ["O", 0.7943, 0.8417, 0.8536], ["La", 0.494, 0.777, 0.8166], ["Ti", 0.5209, 0.7145, 0.5305], ["Ti", 0.959, 0.9374, 0.547], ["O", 0.6675, 0.9063, 0.637], ["O", 0.2621, 0.42, 0.9503], ["O", 0.1525, 0.118, 0.6898], ["O", 0.0796, 0.7311, 0.6562], ["O", 0.0396, 0.8471, 0.5786], ["O", 0.4924, 0.37, 0.7762], ["Ti", 0.0336, 0.9543, 0.9417], ["La", 0.2348, 0.9926, 0.8588], ["O", 0.4018, 0.3616, 0.876], ["O", 0.5045, 0.5339, 0.916], ["O", 0.0551, 0.5219, 0.5106], ["Ti", 0.6254, 0.1478, 0.5446], ["O", 0.3297, 0.0448, 0.9357], ["O", 0.0718, 0.0954, 0.9692], ["Ti", 0.5219, 0.283, 0.8994], ["La", 0.241, 0.2172, 0.9427], ["O", 0.5451, 0.7569, 0.5852], ["O", 0.2215, 0.2479, 0.5233], ["O", 0.911, 0.2766, 0.6219], ["O", 0.3293, 0.6462, 0.9327], ["Ti", 0.8888, 0.9495, 0.8393], ["O", 0.1097, 0.3698, 0.8146], ["O", 0.9755, 0.074, 0.5779], ["O", 0.9359, 0.5356, 0.7702], ["O", 0.927, 0.2796, 0.8758], ["O", 0.1857, 0.7585, 0.5172], ["O", 0.2871, 0.4427, 0.7357], ["Ti", 0.5327, 0.2657, 0.7411], ["Ti", 0.8697, 0.1925, 0.5767], ["Ti", 0.0465, 0.5141, 0.81], ["Ti", 0.1294, 0.7897, 0.8002], ["O", 0.3549, 0.3031, 0.622], ["O", 0.9913, 0.2573, 0.5393], ["La", 0.7642, 0.2313, 0.67], ["O", 0.5373, 0.9679, 0.6956], ["O", 0.241, 0.7889, 0.8432], ["O", 0.4765, 0.1075, 0.5106], ["Ti", 0.4697, 0.0778, 0.8195], ["O", 0.1578, 0.6083, 0.7924], ["O", 0.9397, 0.5508, 0.6484], ["O", 0.9457, 0.833, 0.9616], ["O", 0.573, 0.1799, 0.6528], ["O", 0.6737, 0.3996, 0.6336], ["La", 0.7777, 0.1692, 0.7874], ["O", 0.5754, 0.5733, 0.506], ["O", 0.2041, 0.0787, 0.5816], ["O", 0.7228, 0.9422, 0.9403], ["O", 0.9852, 0.987, 0.8902], ["O", 0.5778, 0.0135, 0.5717], ["Ti", 0.9942, 0.4093, 0.6439], ["O", 0.669, 0.3232, 0.9022], ["La", 0.1775, 0.5894, 0.7084], ["O", 0.054, 0.429, 0.59], ["O", 0.9883, 0.9349, 0.6833], ["O", 0.1559, 0.1844, 0.8798], ["La", 0.3209, 0.4383, 0.8065], ["O", 0.8138, 0.089, 0.7212], ["Ti", 0.4085, 0.005, 0.7241], ["O", 0.4252, 0.8236, 0.5069], ["La", 0.9974, 0.6496, 0.5883], ["O", 0.1471, 0.9448, 0.7943], ["La", 0.6624, 0.4405, 0.5587], ["O", 0.073, 0.7678, 0.7427], ["O", 0.594, 0.6692, 0.9797], ["La", 0.2712, 0.2794, 0.6875], ["O", 0.7415, 0.624, 0.8505], ["O", 0.8828, 0.2624, 0.9646], ["La", 0.4419, 0.7903, 0.6545], ["La", 0.1619, 0.9608, 0.64], ["O", 0.6751, 0.7741, 0.5244], ["O", 0.385, 0.626, 0.5451], ["La", 0.7933, 0.1629, 0.9159], ["O", 0.6764, 0.1171, 0.4857], ["La", 0.4902, 0.5484, 0.7267], ["O", 0.6871, 0.2996, 0.7348], ["O", 0.8539, 0.4981, 0.5618], ["O", 0.8879, 0.399, 0.4817], ["O", 0.3052, 0.92, 0.6973], ["Ti", 0.2662, 0.7143, 0.5623], ["Ti", 0.0465, 0.2456, 0.8445], ["La", 0.1409, 0.682, 0.8961], ["O", 0.5388, 0.1447, 0.8752], ["O", 0.5768, 0.1474, 0.7832], ["La", 0.815, 0.7088, 0.7923], ["O", 0.2507, 0.53, 0.8698], ["O", 0.3878, 0.4105, 0.4939], ["O", 0.7163, 0.5418, 0.7413], ["O", 0.4372, 0.9542, 0.7776], ["Ti", 0.1142, 0.1494, 0.5429], ["La", 0.3781, 0.9909, 0.5545], ["O", 0.1966, 0.6032, 0.5899], ["O", 0.4032, 0.1625, 0.7273], ["La", 0.5232, 0.9771, 0.9226]]}, "structure_after_r2scan": {"lattice_angstrom": [[11.782, 0.0, 0.0], [0.0, 11.782, 0.0], [0.0, 0.0, 31.829]], "sites_fractional": [["Ga", 0.0051, 0.9815, 0.4539], ["In", 0.282, 0.281, 0.4651], ["Ga", 0.9835, 0.4926, 0.458], ["In", 0.2831, 0.7588, 0.4642], ["Ga", 0.5276, 0.0532, 0.4544], ["In", 0.7807, 0.251, 0.4666], ["Ga", 0.4891, 0.49, 0.4649], ["In", 0.7652, 0.7918, 0.4697], ["As", 0.1188, 0.3747, 0.4177], ["As", 0.3834, 0.1443, 0.4121], ["As", 0.1345, 0.8656, 0.4143], ["As", 0.393, 0.6227, 0.4158], ["As", 0.6227, 0.3712, 0.4215], ["As", 0.8985, 0.126, 0.4151], ["As", 0.6132, 0.8831, 0.4188], ["As", 0.8797, 0.6418, 0.4202], ["Ga", 0.0068, 0.2534, 0.3695], ["In", 0.2537, 0.005, 0.3691], ["Ga", 0.002, 0.7497, 0.3704], ["In", 0.2498, 0.5012, 0.3707], ["Ga", 0.5096, 0.2612, 0.3694], ["In", 0.7523, 0.003, 0.3714], ["Ga", 0.5047, 0.7533, 0.3706], ["In", 0.7499, 0.5039, 0.3737], ["As", 0.1151, 0.125, 0.3239], ["As", 0.385, 0.375, 0.3239], ["As", 0.1151, 0.625, 0.3239], ["As", 0.385, 0.875, 0.3239], ["As", 0.6151, 0.125, 0.3239], ["As", 0.885, 0.375, 0.3239], ["As", 0.6151, 0.625, 0.3239], ["As", 0.885, 0.875, 0.3239], ["Ga", 0.0, 0.0, 0.2776], ["In", 0.25, 0.25, 0.2776], ["Ga", 0.0, 0.5, 0.2776], ["In", 0.25, 0.75, 0.2776], ["Ga", 0.5, 0.0, 0.2776], ["In", 0.75, 0.25, 0.2776], ["Ga", 0.5, 0.5, 0.2776], ["In", 0.75, 0.75, 0.2776], ["As", 0.1151, 0.375, 0.2313], ["As", 0.385, 0.125, 0.2313], ["As", 0.1151, 0.875, 0.2313], ["As", 0.385, 0.625, 0.2313], ["As", 0.6151, 0.375, 0.2313], ["As", 0.885, 0.125, 0.2313], ["As", 0.6151, 0.875, 0.2313], ["As", 0.885, 0.625, 0.2313], ["Ga", 0.0, 0.25, 0.1851], ["In", 0.25, 0.0, 0.1851], ["Ga", 0.0, 0.75, 0.1851], ["In", 0.25, 0.5, 0.1851], ["Ga", 0.5, 0.25, 0.1851], ["In", 0.75, 0.0, 0.1851], ["Ga", 0.5, 0.75, 0.1851], ["In", 0.75, 0.5, 0.1851], ["As", 0.1151, 0.125, 0.1388], ["As", 0.385, 0.375, 0.1388], ["As", 0.1151, 0.625, 0.1388], ["As", 0.385, 0.875, 0.1388], ["As", 0.6151, 0.125, 0.1388], ["As", 0.885, 0.375, 0.1388], ["As", 0.6151, 0.625, 0.1388], ["As", 0.885, 0.875, 0.1388], ["Ga", 0.0062, 0.9929, 0.093], ["In", 0.2506, 0.2485, 0.089], ["Ga", 0.9977, 0.4941, 0.0905], ["In", 0.2488, 0.7499, 0.0935], ["Ga", 0.4905, 0.0092, 0.0946], ["In", 0.748, 0.2533, 0.0906], ["Ga", 0.4981, 0.4957, 0.092], ["In", 0.7593, 0.7421, 0.0946], ["As", 0.1032, 0.3622, 0.0406], ["As", 0.374, 0.107, 0.0411], ["As", 0.121, 0.8705, 0.0431], ["As", 0.3711, 0.6132, 0.0475], ["As", 0.6094, 0.3764, 0.0409], ["As", 0.8722, 0.0999, 0.0502], ["As", 0.616, 0.8784, 0.0573], ["As", 0.8764, 0.6162, 0.0436], ["Ga", 0.9807, 0.2063, 0.0005], ["In", 0.2717, 0.9366, 0.9848], ["Ga", 0.0031, 0.736, 0.0007], ["In", 0.2065, 0.5295, 0.998], ["Ga", 0.5147, 0.2194, 0.0004], ["In", 0.7216, 0.9958, 0.0019], ["Ga", 0.4965, 0.7573, 0.0182], ["In", 0.7108, 0.5308, 0.9941], ["O", 0.1581, 0.8809, 0.93], ["O", 0.6322, 0.8048, 0.7759], ["La", 0.7422, 0.7478, 0.9145], ["O", 0.5713, 0.6688, 0.678], ["O", 0.4218, 0.836, 0.9743], ["O", 0.2881, 0.8313, 0.5978], ["La", 0.0159, 0.0492, 0.7411], ["O", 0.8568, 0.3991, 0.6981], ["O", 0.0687, 0.0353, 0.5042], ["La", 0.7959, 0.4601, 0.8754], ["O", 0.7851, 0.5644, 0.9389], ["O", 0.7942, 0.3676, 0.8035], ["Ti", 0.9569, 0.4115, 0.5398], ["O", 0.1049, 0.4063, 0.6744], ["O", 0.8208, 0.7449, 0.7065], ["O", 0.4138, 0.607, 0.7903], ["O", 0.4765, 0.4443, 0.5933], ["Ti", 0.9687, 0.7869, 0.6942], ["O", 0.0038, 0.7806, 0.8336], ["O", 0.7448, 0.1178, 0.6079], ["O", 0.7513, 0.2338, 0.5351], ["Ti", 0.7897, 0.4332, 0.7507], ["O", 0.9829, 0.5537, 0.8602], ["O", 0.7765, 0.7087, 0.6045], ["O", 0.4715, 0.3535, 0.6891], ["La", 0.2967, 0.4287, 0.5667], ["O", 0.5457, 0.2364, 0.5721], ["La", 0.7087, 0.9118, 0.7196], ["O", 0.9075, 0.8909, 0.486], ["Ti", 0.4984, 0.3203, 0.6315], ["O", 0.4246, 0.956, 0.8573], ["O", 0.8635, 0.9287, 0.7828], ["O", 0.445, 0.2577, 0.9492], ["O", 0.6207, 0.1267, 0.9755], ["O", 0.3242, 0.1442, 0.8215], ["Ti", 0.696, 0.8215, 0.5836], ["Ti", 0.3411, 0.4935, 0.9087], ["O", 0.8099, 0.9121, 0.5614], ["La", 0.7359, 0.584, 0.6651], ["Ti", 0.4693, 0.6823, 0.9357], ["O", 0.785, 0.0646, 0.8523], ["O", 0.5329, 0.7767, 0.8976], ["Ti", 0.5862, 0.0438, 0.6218], ["O", 0.3338, 0.6552, 0.6897], ["O", 0.0941, 0.6408, 0.9695], ["O", 0.9797, 0.1467, 0.8061], ["O", 0.4391, 0.0024, 0.6207], ["O", 0.7934, 0.8398, 0.856], ["La", 0.4697, 0.7765, 0.8162], ["Ti", 0.5144, 0.7095, 0.5294], ["Ti", 0.9519, 0.9352, 0.5445], ["O", 0.6575, 0.9079, 0.6358], ["O", 0.2586, 0.4202, 0.9495], ["O", 0.1317, 0.1173, 0.688], ["O", 0.0648, 0.7448, 0.6532], ["O", 0.0339, 0.8409, 0.5733], ["O", 0.47, 0.3582, 0.775], ["Ti", 0.0268, 0.9531, 0.9404], ["La", 0.2173, 0.9946, 0.8562], ["O", 0.3959, 0.3684, 0.8745], ["O", 0.4953, 0.5412, 0.9163], ["O", 0.0407, 0.5211, 0.512], ["Ti", 0.6037, 0.1377, 0.5345], ["O", 0.3173, 0.0467, 0.9351], ["O", 0.067, 0.0919, 0.969], ["Ti", 0.5114, 0.2831, 0.8974], ["La", 0.2294, 0.219, 0.9413], ["O", 0.5357, 0.7641, 0.5826], ["O", 0.2101, 0.2489, 0.5233], ["O", 0.9022, 0.2751, 0.6224], ["O", 0.316, 0.6475, 0.9338], ["Ti", 0.8824, 0.9494, 0.8392], ["O", 0.0912, 0.3702, 0.8126], ["O", 0.9728, 0.0671, 0.5788], ["O", 0.9126, 0.5375, 0.7704], ["O", 0.9095, 0.2805, 0.8741], ["O", 0.1839, 0.7533, 0.5157], ["O", 0.2737, 0.4449, 0.7331], ["Ti", 0.5169, 0.259, 0.7395], ["Ti", 0.8606, 0.1809, 0.5798], ["Ti", 0.0273, 0.5149, 0.8082], ["Ti", 0.1174, 0.7904, 0.7977], ["O", 0.3412, 0.2964, 0.6223], ["O", 0.9798, 0.2511, 0.5409], ["La", 0.756, 0.2344, 0.6728], ["O", 0.5196, 0.9424, 0.7025], ["O", 0.2328, 0.7889, 0.839], ["O", 0.4625, 0.1012, 0.5057], ["Ti", 0.4526, 0.0764, 0.8183], ["O", 0.1412, 0.6047, 0.7903], ["O", 0.938, 0.5582, 0.6486], ["O", 0.9365, 0.8339, 0.9605], ["O", 0.568, 0.1731, 0.6559], ["O", 0.6579, 0.3913, 0.6323], ["La", 0.759, 0.1754, 0.7922], ["O", 0.5694, 0.5657, 0.5064], ["O", 0.199, 0.0692, 0.579], ["O", 0.7122, 0.9468, 0.9397], ["O", 0.9868, 0.987, 0.888], ["O", 0.5916, 0.0041, 0.5622], ["Ti", 0.9799, 0.4111, 0.6445], ["O", 0.6578, 0.3235, 0.9022], ["La", 0.1653, 0.5922, 0.7053], ["O", 0.0449, 0.4277, 0.5904], ["O", 0.9635, 0.9348, 0.6837], ["O", 0.1425, 0.1883, 0.8789], ["La", 0.3032, 0.4413, 0.8051], ["O", 0.81, 0.1006, 0.7264], ["Ti", 0.3907, 0.9984, 0.7239], ["O", 0.4243, 0.8187, 0.5031], ["La", 0.9868, 0.6478, 0.5871], ["O", 0.1277, 0.9456, 0.7926], ["La", 0.6505, 0.4238, 0.5591], ["O", 0.0588, 0.7656, 0.7403], ["O", 0.5873, 0.6737, 0.9794], ["La", 0.2555, 0.2755, 0.6878], ["O", 0.7244, 0.6262, 0.8529], ["O", 0.8817, 0.2603, 0.9637], ["La", 0.4387, 0.7971, 0.6536], ["La", 0.1401, 0.9562, 0.639], ["O", 0.6709, 0.7664, 0.5234], ["O", 0.3785, 0.6246, 0.5453], ["La", 0.7807, 0.1635, 0.9171], ["O", 0.6592, 0.1172, 0.4759], ["La", 0.4731, 0.5446, 0.7241], ["O", 0.6725, 0.3034, 0.7366], ["O", 0.8401, 0.4855, 0.5638], ["O", 0.8793, 0.3927, 0.4825], ["O", 0.2901, 0.9226, 0.692], ["Ti", 0.2581, 0.7106, 0.5628], ["Ti", 0.0312, 0.2472, 0.8439], ["La", 0.1283, 0.683, 0.8926], ["O", 0.5299, 0.1464, 0.872], ["O", 0.5623, 0.135, 0.7797], ["La", 0.7972, 0.7107, 0.7943], ["O", 0.2424, 0.5343, 0.869], ["O", 0.3816, 0.405, 0.493], ["O", 0.6921, 0.5446, 0.7421], ["O", 0.4032, 0.9525, 0.7792], ["Ti", 0.1062, 0.1453, 0.543], ["La", 0.3735, 0.9798, 0.5549], ["O", 0.1872, 0.6, 0.5901], ["O", 0.389, 0.1566, 0.7245], ["La", 0.5096, 0.9821, 0.9217]]}, "definitions": "The barrier for holes is the channel's valence edge less the insulator's, and that for electrons is the insulator's conduction edge less the channel's. By our own rule, the glass's valence edge passes over one filled level for every 20 anions, which in oxides usually puts it 0.2 to 0.7 eV under the highest, and with nitrogen can put it further. Its conduction edge passes over up to as many empty levels that are spread over fewer than ten atoms.", "run_times": ["r²SCAN and HSE06 on the channel's crystal in our DFT code (8 atoms): 279 s on 16 vCPUs (AMD EPYC).", "melt, quench and vibrations of the glass with PET-MAD, 6 runs (99 atoms): 1,944 to 2,293 s each on 4 vCPUs (AMD EPYC).", "r²SCAN relaxation of the glass in our DFT code, 6 runs (99 atoms): 175 to 718 s each on 16 vCPUs (AMD EPYC, Intel Xeon).", "levels of the glass in our DFT code, once with HSE06 and twice with dielectric-dependent PBE0, 6 runs (99 atoms): 275 to 429 s each on 16 vCPUs (AMD EPYC, Intel Xeon).", "melt and quench of the insulator on the channel with PET-MAD, 10 runs (232 atoms): 532 to 1,101 s each on 16 vCPUs (AMD EPYC, Intel Xeon).", "r²SCAN relaxation of the stack in our DFT code, 10 runs (232 atoms): 402 to 1,232 s each on 16 vCPUs (AMD EPYC, Intel Xeon)."]}